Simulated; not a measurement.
{"title": "On fluorinated α-Al₂O₃(0001), with 15.3 F per nm², SiCl₄ hands one Cl to one Al atom, and leaves with one of the surface's halogen atoms", "sort": "barrier of a ligand exchange", "process": "A model of a step in thermal atomic layer etching. Materials and reagents are varied systematically, so this pair needn't be a known or workable etch.", "equation": "F* + SiCl₄ → Cl* + SiFCl₃", "notation": "A star marks what is bound to the surface. Each gas is the one written molecule, though some would condense or form dimers, as those of Al and Ga do strongly.", "surface": "fluorinated α-Al₂O₃(0001), with 15.3 F per nm². The reacting atom is one of the top Al atoms, chosen for its bonds to F. It starts with 3 O and 3 F as neighbours, of which no F is terminal. Only paths that hand the ligand to that atom were searched.", "series": [{"series": "On fluorides and fluorinated surfaces, SiCl₄ hands one Cl to a metal atom, and leaves with one of the surface's halogen atoms", "what_changes": "the surface", "here": "fluorinated α-Al₂O₃(0001), with 15.3 F per nm²"}, {"series": "On surfaces of Al₂O₃ that end in a halide, SiCl₄ hands one Cl to a metal atom, and leaves with one of the surface's halogen atoms", "what_changes": "the face or the site", "here": "fluorinated α-Al₂O₃(0001), with 15.3 F per nm²"}, {"series": "On fluorinated α-Al₂O₃(0001), with 15.3 F per nm², a reagent hands one Cl to one Al atom, and leaves with one of the surface's halogen atoms", "what_changes": "the reagent", "here": "SiCl₄"}, {"series": "On fluorinated α-Al₂O₃(0001), with 15.3 F per nm², MCl₄ hands one Cl to one Al atom, and leaves with one of the surface's halogen atoms", "what_changes": "the central atom M", "here": "Si"}, {"series": "On fluorinated α-Al₂O₃(0001), with 15.3 F per nm², a compound of Si hands one Cl to one Al atom, and leaves with one of the surface's halogen atoms", "what_changes": "the ligands that stay", "here": "SiCl₄"}, {"series": "On fluorinated α-Al₂O₃(0001), with 15.3 F per nm², SiCl₄ hands one Cl after another to one Al atom", "what_changes": "the number that the atom has already", "here": 0}, {"series": "On fluorinated α-Al₂O₃(0001), with 15.3 F per nm², SiL₄ hands one L to one Al atom, and leaves with one of the surface's halogen atoms", "what_changes": "the ligand L", "here": "Cl"}], "method": {"slab": "The slab was cut from the bulk crystal, with 4 Al–O₃–Al layers, of which the lowest is held. Each outer Al and its three O were replaced by three F. Its back has the same ending, which is held too. For this record DFT relaxed all but the 28 held atoms of the slab's 126 (Al₄₂O₄₂F₄₂), in a periodic cell of 12.58 by 12.58 Å at 120° (1.37 nm²) that is 25 Å high.", "dft": "Plane-wave PAW DFT, with a cutoff of 570 eV (around which the plane waves fade out), the Γ point alone, Gaussian smearing of 0.02 eV and a dipole correction. Each gas is one molecule in a box, at the same cutoff. Structures were converged on r²SCAN+rVV10's own forces, to 0.03 eV/Å unless a doubt says otherwise, by our optimiser, in which a learned potential only chooses the next point. Each energy is then a single point with a search for lower electronic states, magnetic ones included. The values in HSE06-D3(BJ), rev-vdW-DF2, RPBE and ωB97M-V are such single points on r²SCAN+rVV10's structures, and not those methods' own minima or saddles. RPBE has no dispersion term, so can put a state that dispersion binds, as it does a large adsorbed molecule, far too high.", "search": "Paths were searched with the potential PET-MAD (PET-MAD-S 1.6, learned from r²SCAN without spin), with D3(BJ) added. From 64 choices of reacting atoms it relaxed 199 poses with the bonds half made, tried to climb from 34 of them to saddles, and drove the bonds from 20 other starts, and found 38 paths, repeats included. The choices were of these sorts: Si goes to a bridging F of the same Al atom; Si goes to a bridging F that isn't bonded to that Al atom. 5 of the lowest paths were then tried in DFT. The record gives one that runs downhill from the gas if there is one, and otherwise the lowest, preferring those without side reactions. Each saddle has a negative curvature in DFT, and was followed down on both sides. A lower path, or another reaction altogether, may exist. Any barrier between the gas and the path's start wasn't searched for in DFT. Where a path's products lie above its saddle, it was ranked mostly by their energy in the potential. The potential also searched for deeper bound states, from about 30 starts in which the ligand had already passed. By the potential, none was deep enough for its rise to the products to exceed the path's largest.", "zero_point_terms": "They are harmonic, from the vibrations of 13 atoms at and around the reacting bonds, with all the others held.", "warnings": "The optimiser's points go through the program's interface for dynamics, which can warn of a trajectory's energy whenever the search jumps to an unrelated structure. A real change of electronic state at a given structure shows against its single point, and is then listed as a doubt."}, "known_errors": ["This sort missed our check against the temperatures at which chlorosilanes begin to exchange Cl for F on fluoride powders, which tests only an order. Over 14 cases, the path's highest point over the free reagent in r²SCAN+rVV10 put 16 of 22 like pairs (73%) in the measured order, where the mark was 75% and chance gives 50%. No other reagent or sort of surface was tested. Si(CH₃)₄, which doesn't react, lay above SiCl₄ on 5 of the 5 fluorides that have both values, where the mark was 5 of 6. No single step's measured barrier was found.", "A search with twice the effort and another seed led DFT to a highest saddle or a product over 0.1 eV lower in 8 of 28 repeated cases (by up to 1.19 eV), and to another sort of outcome in 3. On bare oxides alone, it found a lower one in 4 of 7. A finer k-mesh changed 14 cases' energies by 0.003 eV on average (0.4% of their mean size), and by at most 0.01.", "Molecules and crystals passed our check of the changes between like cases, against measured or tabulated enthalpies, which include the vibrations that these energies lack. r²SCAN+rVV10's mean errors, with their shares of the enthalpies' mean size, were 0.17 eV (5%) for 19 sublimations of halides, 0.10 eV (9%) for 13 gaseous dimers and adducts, 0.31 eV (33%) for 9 gas reactions that each exchange two to four F for Cl (half of it from InF₃ alone) and 0.33 eV (35%) for 4 reactions that form gaseous acetylacetonates. In the first two groups its values mostly lie above the enthalpies. On r²SCAN+rVV10's structures the four shares were 4, 8, 50 and 52% in HSE06-D3(BJ); 11, 10, 39 and 46% in rev-vdW-DF2; 43, 42, 41 and 53% in RPBE; 4, 5, 35 and 24% in ωB97M-V.", "Energies are electronic ones, extrapolated to no smearing, with no zero-point, thermal or entropy terms and no spin–orbit coupling. They hold for this slab and coverage, and the slab's size wasn't varied for this case."], "doubts": ["Its metal atoms are sixfold, under a closed layer of bridging F, so it's probably far less reactive than a rough fluorinated surface.", "Some of these results are doubtful; see the notes after them."], "reacting_bonds": {"site_and_mechanism": "Si goes to a bridging F of the same Al atom", "bonds_to_form": ["Cl129–Al104", "Si127–F113"], "bonds_to_break": ["Si127–Cl129"], "bonds_free_to_break_or_stay": ["F113–Al104"]}, "outcome": "One saddle was found on the path.", "values": [{"quantity": "barrier", "definition": "The energy of the saddle less that of the adsorbed complex. The path itself starts 2.64 eV above the latter, and no barrier between those two was calculated.", "eV": {"r²SCAN+rVV10": 3.19, "HSE06-D3(BJ)": 3.25, "rev-vdW-DF2": 2.89, "RPBE": 2.52, "ωB97M-V": 3.15}, "agreement": "The slab's 4 methods with dispersion span 0.36 eV, or 11% of r²SCAN+rVV10's value.", "zero_point_term_to_add_eV": {"r²SCAN+rVV10": -0.01}}, {"quantity": "saddle's energy from the gas", "definition": "The energy of the saddle less that of the reactants apart. It's negative where the saddle lies below the gas's level.", "eV": {"r²SCAN+rVV10": 2.87, "HSE06-D3(BJ)": 2.8, "rev-vdW-DF2": 2.62, "RPBE": 2.71, "ωB97M-V": 2.8}, "agreement": "The slab's 4 methods with dispersion agree on the sign, and span 0.25 eV, or 9% of r²SCAN+rVV10's value. RPBE, without dispersion, has the same sign as r²SCAN+rVV10.", "zero_point_term_to_add_eV": {"r²SCAN+rVV10": 0.0}}, {"quantity": "reverse barrier", "definition": "The energy of the saddle less that of the path's end.", "eV": {"r²SCAN+rVV10": 1.01, "HSE06-D3(BJ)": 1.04, "rev-vdW-DF2": 0.94, "RPBE": 0.87, "ωB97M-V": 1.08}, "agreement": "The slab's 4 methods with dispersion span 0.14 eV, or 14% of r²SCAN+rVV10's value.", "zero_point_term_to_add_eV": {"r²SCAN+rVV10": 0.0}}, {"quantity": "largest rise", "definition": "Each method's own largest rise from one state to a later one, between the reactants and the products, among the states that it calculated. In r²SCAN+rVV10 it's from the adsorbed complex to the saddle.", "eV": {"r²SCAN+rVV10": 3.19, "HSE06-D3(BJ)": 3.25, "rev-vdW-DF2": 2.89, "RPBE": 2.71, "ωB97M-V": 3.15}, "agreement": "The slab's 4 methods with dispersion span 0.36 eV, or 11% of r²SCAN+rVV10's value.", "zero_point_term_to_add_eV": {"r²SCAN+rVV10": -0.01}}, {"quantity": "adsorption energy", "definition": "The energy of the adsorbed complex less that of the reactants apart. It's negative where the gas binds, before it reacts. Only places near the reacting sites were searched.", "eV": {"r²SCAN+rVV10": -0.32, "HSE06-D3(BJ)": -0.44, "rev-vdW-DF2": -0.27, "RPBE": 0.19, "ωB97M-V": -0.35}, "agreement": "The slab's 4 methods with dispersion agree on the sign, and span 0.17 eV, or 53% of r²SCAN+rVV10's value. RPBE, without dispersion, has the opposite sign to r²SCAN+rVV10.", "zero_point_term_to_add_eV": {"r²SCAN+rVV10": 0.01}}, {"quantity": "reaction energy", "definition": "The energy of the products apart less that of the reactants apart. It's negative where the step releases energy. The surface after was relaxed from this path's end, and may not be in its lowest form.", "eV": {"r²SCAN+rVV10": 2.33, "HSE06-D3(BJ)": 2.27, "rev-vdW-DF2": 2.02, "RPBE": 1.5, "ωB97M-V": 2.22}, "agreement": "The slab's 4 methods with dispersion agree on the sign, and span 0.31 eV, or 13% of r²SCAN+rVV10's value. RPBE, without dispersion, has the same sign as r²SCAN+rVV10.", "zero_point_term_to_add_eV": {"r²SCAN+rVV10": -0.01}}, {"quantity": "reaction energy before anything leaves", "definition": "The energy of the path's end less that of the reactants apart.", "eV": {"r²SCAN+rVV10": 1.86, "HSE06-D3(BJ)": 1.76, "rev-vdW-DF2": 1.67, "RPBE": 1.85, "ωB97M-V": 1.73}, "agreement": "The slab's 4 methods with dispersion agree on the sign, and span 0.19 eV, or 10% of r²SCAN+rVV10's value. RPBE, without dispersion, has the same sign as r²SCAN+rVV10.", "zero_point_term_to_add_eV": {"r²SCAN+rVV10": 0.0}}, {"quantity": "desorption energy of what leaves", "definition": "The energy of the products apart less that of the path's end. It includes the surface's relaxation afterwards, and no barrier to it was searched for.", "eV": {"r²SCAN+rVV10": 0.47, "HSE06-D3(BJ)": 0.5, "rev-vdW-DF2": 0.35, "RPBE": -0.35, "ωB97M-V": 0.5}, "agreement": "The slab's 4 methods with dispersion agree on the sign, and span 0.15 eV, or 32% of r²SCAN+rVV10's value. RPBE, without dispersion, has the opposite sign to r²SCAN+rVV10.", "zero_point_term_to_add_eV": {"r²SCAN+rVV10": -0.02}}, {"quantity": "reaction energy once the surface has settled", "definition": "The same equation's energy, with the surface after in the lowest form that a separate search found for the ligand on that atom. It was relaxed by DFT, at a cutoff of 570 eV throughout, and no path to it was calculated. This record's doubts don't cover that form.", "eV": {"r²SCAN+rVV10": 0.61, "rev-vdW-DF2": 0.62, "RPBE": 0.83, "HSE06-D3(BJ)": 0.52, "ωB97M-V": 0.55}, "agreement": "The slab's 4 methods with dispersion agree on the sign, and span 0.10 eV, or 16% of r²SCAN+rVV10's value. RPBE, without dispersion, has the same sign as r²SCAN+rVV10."}], "rate_constants": {"about": "log₁₀ of rates in s⁻¹ over one saddle at one site, by harmonic transition-state theory. Each takes its method's energies, and r²SCAN+rVV10's quantum vibrations of the atoms that the zero-point terms cover, with those under 50 cm⁻¹ raised to that. The spread is that of the methods with dispersion. It isn't the whole error, since tunnelling, other paths, anharmonic motion and the other atoms' entropy are left out. None is given where a barrier is too low for the theory, or from a molecule that the method binds by under 3kT. They haven't been checked against measurements, and aren't rates of growth or etching.", "tables": [{"of": "From the gas over the saddle. It's for a free site and an ideal gas at 1 Torr, and holds while adsorbed molecules mostly desorb again. None is given where they would mostly fill the site.", "rates": [{"celsius": 150, "log10_per_second": {"r²SCAN+rVV10": -33.3, "HSE06-D3(BJ)": -32.5, "rev-vdW-DF2": -30.2, "RPBE": -31.4, "ωB97M-V": -32.4}, "spread_in_decades": 3.1}, {"celsius": 250, "log10_per_second": {"r²SCAN+rVV10": -26.6, "HSE06-D3(BJ)": -25.9, "rev-vdW-DF2": -24.1, "RPBE": -25.0, "ωB97M-V": -25.9}, "spread_in_decades": 2.5}, {"celsius": 350, "log10_per_second": {"r²SCAN+rVV10": -22.0, "HSE06-D3(BJ)": -21.4, "rev-vdW-DF2": -19.9, "RPBE": -20.7, "ωB97M-V": -21.4}, "spread_in_decades": 2.1}]}, {"of": "From the adsorbed complex over the saddle. The molecule can desorb instead, so this doesn't rank gases by how readily they react.", "rates": [{"celsius": 150, "log10_per_second": {"r²SCAN+rVV10": -25.6, "HSE06-D3(BJ)": -26.2, "rev-vdW-DF2": -21.9, "RPBE": null, "ωB97M-V": -25.1}, "spread_in_decades": 4.3}, {"celsius": 250, "log10_per_second": {"r²SCAN+rVV10": -18.3, "HSE06-D3(BJ)": -18.8, "rev-vdW-DF2": -15.4, "RPBE": null, "ωB97M-V": -17.9}, "spread_in_decades": 3.4}, {"celsius": 350, "log10_per_second": {"r²SCAN+rVV10": -13.4, "HSE06-D3(BJ)": -13.8, "rev-vdW-DF2": -10.9, "RPBE": null, "ωB97M-V": -13.0}, "spread_in_decades": 2.9}]}, {"of": "Backwards from the path's end over the saddle. The molecule can desorb instead, so this doesn't rank gases by how readily they react.", "rates": [{"celsius": 150, "log10_per_second": {"r²SCAN+rVV10": -0.3, "HSE06-D3(BJ)": -0.6, "rev-vdW-DF2": 0.6, "RPBE": null, "ωB97M-V": -1.0}, "spread_in_decades": 1.6}, {"celsius": 250, "log10_per_second": {"r²SCAN+rVV10": 2.0, "HSE06-D3(BJ)": 1.8, "rev-vdW-DF2": 2.7, "RPBE": null, "ωB97M-V": 1.4}, "spread_in_decades": 1.3}, {"celsius": 350, "log10_per_second": {"r²SCAN+rVV10": 3.6, "HSE06-D3(BJ)": 3.4, "rev-vdW-DF2": 4.1, "RPBE": null, "ωB97M-V": 3.1}, "spread_in_decades": 1.0}]}]}, "states": {"about": "All of these are r²SCAN+rVV10's, unless a key names another method. An atom's number is its place in the cell, and a bonded neighbour is any atom within about 1.3 times the sum of the covalent radii, which at a saddle can be a mere contact. Energies count from the surface before the step, with any arriving gas far away. An imaginary wavenumber is from DFT's curvature along a direction that the optimiser's model gave, so its size is a lower limit. A slab's gap and edges are those of the whole thin slab at its k-points, surface states and underside included, so they aren't the material's own. Where a molecule has no bound empty level, its LUMO is a state of its box. The dipole is the whole cell's, and is positive where its positive end is on top.", "in_order": [{"state": "the surface before the step", "is": "a minimum", "lengths_Å": {"F113–Al104": 1.76}, "bonded_neighbours_Å": {"Al104": "F113 1.76, F116 1.76, F120 1.76, O79 1.92, O74 1.92, O73 1.92", "F113": "Al104 1.76, Al95 1.85"}, "bader_charges_e": {"Al104": 2.62, "F113": -0.89}, "gap_eV": {"r²SCAN+rVV10": 7.71, "HSE06-D3(BJ)": 8.7}, "band_edges_from_the_vacuum_eV": {"r²SCAN+rVV10": {"highest_filled": -9.32, "lowest_empty": -1.61}, "HSE06-D3(BJ)": {"highest_filled": -10.19, "lowest_empty": -1.5}}, "dipole_e_Å": -0.04}, {"state": "the arriving gas", "is": "a molecule of SiCl₄", "lengths_Å": {"Si127–Cl129": 2.02}, "bonded_neighbours_Å": {"Si127": "Cl131 2.02, Cl128 2.02, Cl129 2.02, Cl130 2.02", "Cl129": "Si127 2.02"}, "bader_charges_e": {"Si127": 3.03, "Cl129": -0.76}, "homo_lumo_gap_eV": {"r²SCAN+rVV10": 7.08, "HSE06-D3(BJ)": 7.89}}, {"state": "the adsorbed complex", "is": "a minimum off the path, the lowest that was found with the gas whole, which may lie at another site", "energy_eV": -0.32, "lengths_Å": {"Si127–Cl129": 2.02, "Cl131–F121": 3.18, "Cl129–Al104": 3.83}, "bonded_neighbours_Å": {"Al104": "F116 1.76, F113 1.76, F120 1.76, O73 1.92, O74 1.92, O79 1.92", "F121": "Al101 1.76, Al97 1.84", "Si127": "Cl128 2.02, Cl131 2.02, Cl130 2.02, Cl129 2.02", "Cl129": "Si127 2.02", "Cl131": "Si127 2.02"}, "bader_charges_e": {"Al104": 2.62, "F121": -0.89, "Si127": 3.03, "Cl129": -0.75, "Cl131": -0.75, "sum over the atoms from the gas": 0.02}, "gap_eV": {"r²SCAN+rVV10": 6.82, "HSE06-D3(BJ)": 7.58}, "dipole_e_Å": -0.04}, {"state": "the path's start", "is": "a minimum", "energy_eV": 2.32, "lengths_Å": {"Cl129–Al104": 3.98, "Si127–F113": 3.54, "Si127–Cl129": 2.03, "F113–Al104": 1.62}, "other_bonds_since_the_reactants": "Al104–F114 formed, and O73–Al104, O74–Al104, O79–Al104, Al92–F114 and Al95–F113 parted"}, {"state": "the saddle", "is": "a saddle", "energy_eV": 2.87, "lengths_Å": {"Cl129–Al104": 2.2, "Si127–F113": 1.82, "Si127–Cl129": 2.42, "F113–Al104": 1.81}, "angles_deg": {"Si127–Cl129–Al104": 85, "F113–Al104–Cl129": 80, "Cl129–Si127–F113": 74, "Al104–F113–Si127": 119}, "imaginary_wavenumber_per_cm": 59, "bonded_neighbours_Å": {"Al104": "F116 1.69, F120 1.72, F113 1.81, F114 1.85, Cl129 2.20", "F113": "Al104 1.81, Si127 1.82", "Si127": "F113 1.82, Cl131 2.02, Cl130 2.04, Cl128 2.06, Cl129 2.42", "Cl129": "Al104 2.20, Si127 2.42"}, "bader_charges_e": {"Al104": 2.62, "F113": -0.9, "Si127": 3.02, "Cl129": -0.74}, "gap_eV": {"r²SCAN+rVV10": 4.81, "HSE06-D3(BJ)": 5.95}, "dipole_e_Å": 0.59, "other_bonds_since_the_reactants": "Al104–F114 formed, and O73–Al104, O74–Al104, O79–Al104 and Al95–F113 parted"}, {"state": "the path's end", "is": "a minimum", "energy_eV": 1.86, "lengths_Å": {"Cl129–Al104": 2.08, "Si127–F113": 1.64, "Si127–Cl129": 3.57, "F113–Al104": 2.11}, "bonded_neighbours_Å": {"Al104": "F116 1.69, F120 1.71, F114 1.88, F113 2.11, Cl129 2.08", "F113": "Si127 1.64, Al104 2.11", "Si127": "F113 1.64, Cl130 1.99, Cl131 2.00, Cl128 2.00", "Cl129": "Al104 2.08"}, "bader_charges_e": {"Al104": 2.6, "F113": -0.9, "Si127": 3.13, "Cl129": -0.8}, "gap_eV": {"r²SCAN+rVV10": 6.1, "HSE06-D3(BJ)": 7.16}, "dipole_e_Å": 0.79, "other_bonds_since_the_reactants": "Al104–F114 formed, and O73–Al104, O74–Al104, O79–Al104 and Al95–F113 parted"}, {"state": "the surface after the step", "is": "a minimum", "lengths_Å": {"Cl129–Al104": 2.05}, "bonded_neighbours_Å": {"Al104": "F116 1.69, F120 1.71, F114 1.78, Cl129 2.05", "Cl129": "Al104 2.05"}, "bader_charges_e": {"Al104": 2.59, "Cl129": -0.8}, "gap_eV": {"r²SCAN+rVV10": 6.49, "HSE06-D3(BJ)": 7.53}, "band_edges_from_the_vacuum_eV": {"r²SCAN+rVV10": {"highest_filled": -8.24, "lowest_empty": -1.74}, "HSE06-D3(BJ)": {"highest_filled": -9.15, "lowest_empty": -1.62}}, "dipole_e_Å": 0.34, "other_bonds_since_the_reactants": "Al104–F114 formed, and O73–Al104, O74–Al104, O79–Al104 and Al92–F114 parted"}, {"state": "the leaving gas", "is": "a molecule of SiCl₃F", "lengths_Å": {"Si127–F113": 1.57}, "bonded_neighbours_Å": {"F113": "Si127 1.57", "Si127": "F113 1.57, Cl130 2.01, Cl128 2.01, Cl131 2.01"}, "bader_charges_e": {"F113": -0.86, "Si127": 3.14}, "homo_lumo_gap_eV": {"r²SCAN+rVV10": 7.46, "HSE06-D3(BJ)": 8.19}}]}, "structures": {"about": "Positions in Å of the reacting groups and the atoms that hold them, with the vacuum along +z. The minima and saddles are r²SCAN+rVV10's. The slab is periodic in its plane, so two bonded atoms may be printed a cell apart.", "the path's start": "Al104 -1.61 0.27 13.22; F113 -1.67 0.26 14.84; F114 -3.04 1.03 12.51; F116 -1.19 -1.17 12.47; F120 -0.61 1.43 12.44; Si127 -2.11 -2.84 16.47; Cl128 -2.43 -4.65 17.33; Cl129 -3.71 -2.39 15.30; Cl130 -1.90 -1.44 17.90; Cl131 -0.44 -2.93 15.33", "the saddle": "Al104 -1.51 0.27 13.28; F113 -0.19 0.09 14.51; F114 -2.95 1.07 12.42; F116 -1.23 -1.16 12.43; F120 -0.60 1.46 12.43; Si127 -0.60 -0.59 16.15; Cl128 -1.70 -0.78 17.88; Cl129 -2.71 -0.01 15.10; Cl130 0.97 0.49 16.87; Cl131 -0.23 -2.49 15.56", "the path's end": "Al104 -1.51 0.28 13.31; F113 0.31 -0.28 14.21; F114 -2.93 1.08 12.37; F116 -1.29 -1.15 12.44; F120 -0.57 1.44 12.47; Si127 0.74 -1.26 15.45; Cl128 0.67 -0.13 17.11; Cl129 -2.41 0.39 15.18; Cl130 2.60 -1.86 15.06; Cl131 -0.56 -2.78 15.47"}, "notes_on_the_results": {"doubts": ["The path's start lies 2.64 eV above the adsorbed complex. No path up to it was converged, so a higher saddle may lie there.", "By the surface after the step, Al104 has lost 3 further bonds and risen 1.8 Å. So this path also pulls that atom from its site, and says little about the step at a more open one.", "This path leaves the surface 1.72 eV above its lowest form, so its reaction energy, and any rise to its products, overstate what the exchange has to cost."]}, "run_times": ["search for a molecule's low forms with the learned potential OrbMol-v2, 2 runs (5 atoms): 13 to 18 s each on 8 vCPUs (AMD EPYC).", "search for the step's paths with the learned potential PET-MAD and D3(BJ) (131 atoms): 6,682 s on 16 vCPUs (AMD EPYC).", "r²SCAN+rVV10 relaxation, with the learned potential PET-MAD choosing the steps, 6 runs (126 to 131 atoms): 31 to 122 s each on 16 vCPUs (AMD EPYC).", "r²SCAN+rVV10 single point, with a search for lower electronic states, 9 runs (126 to 131 atoms): 44 to 186 s each on 16 vCPUs (AMD EPYC, Intel Xeon).", "r²SCAN+rVV10 relaxation of a molecule in the DFT code, with the learned potential PET-MAD choosing the steps, 3 runs (5 atoms): 16 to 34 s each on 8 vCPUs (AMD EPYC).", "r²SCAN+rVV10 single point of a molecule in the DFT code, with a search for lower electronic states, 5 runs (5 atoms): 22 to 35 s each on 8 vCPUs (AMD EPYC, Intel Xeon).", "r²SCAN+rVV10 search for saddles and their ends in the DFT code, with the learned potential PET-MAD choosing the steps (131 atoms): 1,088 s on 16 vCPUs (AMD EPYC).", "rev-vdW-DF2 single point of a molecule in the DFT code, with a search for lower electronic states, 4 runs (5 atoms): 15 to 26 s each on 8 vCPUs (AMD EPYC, Intel Xeon).", "RPBE single point of a molecule in the DFT code, with a search for lower electronic states, 4 runs (5 atoms): 8 to 13 s each on 8 vCPUs (AMD EPYC, Intel Xeon).", "HSE06-D3(BJ) single point of a molecule in the DFT code, with a search for lower electronic states, 4 runs (5 atoms): 16 to 29 s each on 8 vCPUs (AMD EPYC, Intel Xeon).", "ωB97M-V single point of a molecule in the DFT code, with a search for lower electronic states, 4 runs (5 atoms): 55 to 122 s each on 8 vCPUs (AMD EPYC).", "rev-vdW-DF2 single point, with a search for lower electronic states, 2 runs (126 atoms): 33 to 46 s each on 16 vCPUs (AMD EPYC).", "RPBE single point, with a search for lower electronic states, 2 runs (126 atoms): 21 to 27 s each on 16 vCPUs (AMD EPYC).", "HSE06-D3(BJ) single point, with a search for lower electronic states, 2 runs (126 atoms): 12 to 15 s each on one H200.", "ωB97M-V single point, with a search for lower electronic states, 2 runs (126 atoms): 25 to 28 s each on one H200.", "rev-vdW-DF2 single points on 4 structures in the DFT code, with a search for lower electronic states (131 atoms): 255 s on 16 vCPUs (AMD EPYC).", "RPBE single points on 4 structures in the DFT code, with a search for lower electronic states (131 atoms): 145 s on 16 vCPUs (Intel Xeon).", "HSE06-D3(BJ) single points on 4 structures in the DFT code, with a search for lower electronic states (131 atoms): 49 s on one H200.", "ωB97M-V single points on 4 structures in the DFT code, with a search for lower electronic states (131 atoms): 82 s on one H200.", "r²SCAN+rVV10 force constants by finite differences in the DFT code, 5 runs (126 to 131 atoms): 340 to 1,226 s each on 16 vCPUs (AMD EPYC).", "r²SCAN+rVV10 force constants by finite differences in the DFT code, 2 runs (5 atoms): 74 to 161 s each on 8 vCPUs (AMD EPYC, Intel Xeon).", "search for bound states with the learned potential PET-MAD and D3(BJ) (131 atoms): 323 s on 16 vCPUs (Intel Xeon).", "search for low forms with the learned potential PET-MAD and D3(BJ) (126 atoms): 1,350 s on 16 vCPUs (AMD EPYC).", "r²SCAN+rVV10 relaxation of a molecule in the DFT code, with the learned potential OrbMol-v2 choosing the steps, 2 runs (5 atoms): 16 to 17 s each on 16 vCPUs (AMD EPYC)."]}